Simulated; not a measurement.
{"formula": "MgTe", "space_group": "R3m", "property": "piezoelectric response", "method": {"name": "r²SCAN+rVV10, from the Berry phases and stresses of strained cells, the Born charges and the vibrations at Γ, at 0 K, with the response to a field in r²SCAN", "program": "dft", "known_error": "In our tests of r²SCAN on three crystals like wurtzite, d₃₃ was 2 to 20% from the measured one, and a soft crystal's coefficients, or those whose electrons' and atoms' parts largely cancel, can be much further off."}, "notes": ["The coefficients are the independent ones of one domain, in Voigt's notation, with x along a and y in the plane of a and b. e is for a held strain, and d for a free crystal. Both change sign in the inverted crystal.", "The values leave out spin–orbit coupling.", "The remaining notes are on the crystal's structure and ground state.", "The gap in r²SCAN+rVV10 is typically 20 to 30% too narrow, by our tests.", "With spin–orbit coupling a gap in r²SCAN+rVV10 is usually too narrow, so it needn't be nearer the real one than the gap without."], "structure": {"cell": {"a": 4.559, "c": 33.413}, "sites": [["Mg", "3a", 0, 0, 0], ["Mg", "3a", 0, 0, 0.222], ["Mg", "3a", 0, 0, 0.4444], ["Te", "3a", 0, 0, 0.0835], ["Te", "3a", 0, 0, 0.3056], ["Te", "3a", 0, 0, 0.528]], "relaxed_in": "r²SCAN+rVV10", "starting_structure": "a calculated one from the Alexandria database"}, "values": {"largest_longitudinal_e_C_per_m2": 0.24, "largest_longitudinal_d_pC_per_N": 6.4, "largest_shear_d_pC_per_N": 9.8, "size_of_hydrostatic_d_pC_per_N": 0.1, "largest_longitudinal_g_mV_m_per_N": 95.0, "largest_thickness_coupling_k2_percent": 1.3, "largest_shear_thickness_coupling_k2_percent": 2.4, "largest_clamped_film_e31f_C_per_m2": 0.21, "largest_harvesting_figure_GPa": 0.68, "e_C_per_m2": {"e15": -0.1, "e22": 0.04, "e31": -0.11, "e33": 0.24}, "d_pC_per_N": {"d15": -8.7, "d22": 1.1, "d31": -3.2, "d33": 6.4}, "elastic_constants_GPa": {"C11": 57.4, "C12": 31.9, "C13": 26.5, "C33": 62.8, "C44": 11.1, "C14": 1.7}}, "ground_state": {"method": "r²SCAN+rVV10", "program": "dft", "energy_above_hull_meV_per_atom": 0, "magnetic_order": "none"}, "notes_on_the_results": {"notes": ["The longitudinal e is largest in size along c, at +0.24 C/m². Of that, −0.46 comes from the electrons with the atoms held, and +0.70 from the atoms' shifts, which follow the vibration at 239 cm⁻¹ (84% Mg and 16% Te, by kinetic energy).", "A plate's most nearly longitudinal thickness vibration has a coupling k² of up to 1.3%, with the plate's normal along c. Along it, the static permittivity with the cell held is 7.4, and the stiffness against stretching is 63 GPa. A shear thickness vibration's k² is up to 2.4%, with the normal along (x, y, z) = (0.00, −0.55, 0.84). Its motion is along (x, y, z) = (0.00, 0.87, 0.50), with an e of 0.16 C/m² in size and a stiffness at zero field of 16.4 GPa. The static permittivity along that normal is 7.3.", "In a film that its substrate holds in the plane, the transverse coefficient e₃₁,f, which is the charge on its faces for a stretch in the plane, is up to 0.21 C/m² in size, with the film's normal along c. With that normal, e₃₁,f is −0.21 C/m² for any stretch in the plane. Of the −0.21, +0.43 comes from the electrons with the atoms held, and −0.64 from the atoms' shifts, which follow the vibration at 239 cm⁻¹ (84% Mg and 16% Te, by kinetic energy). The harvesting figure e₃₁,f²/ε is up to 0.68 GPa, with the normal along c, where the film's relative permittivity is 7.5.", "In size, the largest longitudinal d is 6.4 pC/N, along c. The largest voltage coefficient g of a plate with electrodes on its faces, which is d over the free crystal's permittivity, both along its normal, is 95.0 mV m/N, along c. The largest shear coefficient of any cut is 9.8 pC/N in size, with the field along (x, y, z) = (0.00, −0.52, 0.85), and the shear in a plane that contains the field. The hydrostatic coefficient, which is the polarisation that an equal pressure on all sides gives, is 0.1 pC/N in size. For a field along the polar axis, in whichever sense gives the larger result, the least of the three principal strain coefficients is −3.2 pC/N."]}, "run_times": {"this_property": ["r²SCAN+rVV10 finite-difference Γ-point phonons with their ground state (6 atoms, 50 k-points): 19 s on 16 vCPUs (AMD EPYC).", "r²SCAN DFPT permittivity and Born charges with their ground state (6 atoms, 50 k-points, further k-points of its own for the field's response): 83 s on 4 vCPUs (Intel Xeon).", "r²SCAN+rVV10 single point with Berry-phase polarisation, 5 runs (6 atoms, 6×6×6 k-mesh): 13 to 23 s each on 4 vCPUs (AMD EPYC), summing to 1.7 min.", "Together these used 18 vCPU-minutes."]}}